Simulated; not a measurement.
{"formula": "YCuS2", "space_group": "Pnma", "property": "point defect", "of": {"defect": "interstitial Cu"}, "method": {"name": "DD-RSH-CAM supercell at one k-point, with the atoms held where r²SCAN left them after a search in PBEsol, and corrected for its size", "program": "VASP 6.6.1, with our DFT code for the band gap and the permittivities, and pydefect 0.10.1 for the correction", "known_error": "This sort of defect wasn't checked systematically, but donors' levels deeper than 0.1 eV were 0.4 eV from measured ones on average, and anion vacancies' 0.2 eV."}, "notes": ["Charges from +3 to −1 were calculated, in a supercell of 64 atoms whose images lie 10.1 Å apart. There, at one mean-value k-point, away from Γ, VASP relaxed eleven defect structures with PBEsol, and then, with r²SCAN, the best at each charge that the defect held. A relaxation stops, often at its first step in the second functional, once it is predicted to gain under 4 meV more in the first or 8 meV in the second, and that gain is counted. One that runs out of steps may have up to 50 meV left. The size correction (after Kumagai and Oba) uses a static permittivity of 13.3 to 16.0 by axis.", "Where Cu has a partly filled d or f shell, its levels are less sure, since its structures and spins are r²SCAN's, and a hybrid too can misplace such a shell.", "Each charge's spin was chosen in PBEsol, at a k-point that splits degenerate levels, so a higher one may be the true one. Only its likeliest places were calculated, so a lower one may have been missed. Only the nearest neighbours are listed, so longer bonds may be left out.", "The remaining notes are on the crystal's structure and ground state.", "r²SCAN puts Cu's and Ag's filled d levels too high, so such a compound's gap is typically 0.6 to 1.1 eV too narrow, and can close."], "caution": "Some of these results are doubtful; see the notes after them.", "structure": {"cell": {"a": 13.454, "b": 3.946, "c": 6.245}, "sites": [["Y", "4c", 0.1345, 0.25, 0.0023], ["Cu", "4c", 0.4565, 0.25, 0.1218], ["S", "4c", 0.2979, 0.25, 0.2562], ["S", "4c", 0.4612, 0.25, 0.7461]], "relaxed_in": "r²SCAN", "starting_structure": "a measured one from the Crystallography Open Database"}, "values": {"host_band_gap_eV": 3.1, "stable_charges": [1, 0], "transition_levels": [{"charges": "+1/0", "above_valence_band_eV": null, "below_conduction_band_eV": null}]}, "ground_state": {"method": "r²SCAN", "program": "our DFT code", "energy_above_hull_meV_per_atom": 0, "magnetic_order": "none"}, "notes_on_the_results": {"notes": ["VASP then ran DD-RSH-CAM on four of the defect's structures and on the perfect cell, with the atoms held. Those are the states that were stable in r²SCAN or might become so, and the hybrid hasn't tested any other charge. The valence-band top is the perfect cell's highest level, moved by r²SCAN's step from its k-point to the true top, and the gap of 3.1 eV is DD-RSH-CAM's by our DFT code. DD-RSH-CAM's share of exact exchange falls from 100% at short range to 14% at long range, which is the inverse of the crystal's electronic permittivity, and is half way between at 0.4 Å. In our tests DD-RSH-CAM gives Cu₂O its measured gap, but makes those of CuCl, CuBr and CuI 0.5 to 0.8 eV too wide.", "A carrier that is widely spread in r²SCAN isn't shown to be localised in the hybrid. In so small a cell its exchange with itself and the size correction then make its level too deep, so that isn't settled.", "As the Fermi level rises through the gap, the defect's charge goes from +1 to 0. (+1/0) isn't settled, and came out 2.96 eV above the valence-band top and 0.14 eV below the conduction-band bottom. No negative state was found to be stable in the gap (though the crossing (0/−1) lies only 0.08 eV inside the conduction band).", "Counting from the valence-band top, the study from r²SCAN's energies, in HSE06's gap of 2.7 eV, has (+1/0) shallow, about 0.056 eV from the conduction-band bottom by a hydrogen-like model; (0/−1) at 2.66 eV. That puts (0/−1) 0.01 eV below HSE06's conduction-band bottom.", "At a charge of +1, it has 3 S at 2.26 Å. At a charge of 0, with one unpaired electron and 46% of the atoms' spin on three Y and one Cu, it has 3 S at 2.29 to 2.39 Å and 2 Cu at 2.71 Å.", "Another form of this crystal is 1 meV per atom lower, so this one may be unstable to a distortion that this supercell can't hold."]}, "run_times": {"this_property": ["Our DFT code, r²SCAN DFPT permittivity and Born charges with their ground state (16 atoms, 48 k-points, further k-points of its own for the field's response): 52 s on 16 vCPUs (AMD EPYC).", "Our DFT code, RPA@r²SCAN dielectric matrix at one q-point with its ground state (16 atoms, 4 k-points, 1,383 empty bands, 150 eV screening cutoff): 49 s on 16 vCPUs (AMD EPYC).", "Our DFT code, DD-RSH-CAM single point (16 atoms, 30 k-points): 91 s on 16 vCPUs (AMD EPYC).", "Our DFT code, DD-RSH-CAM's screened stand-in single point with band energies (16 atoms, 30 k-points, bands at 4 k-points): 1.9 min on 16 vCPUs (AMD EPYC).", "Our DFT code, r²SCAN single point (16 atoms, 30 k-points): 10 s on 4 vCPUs (AMD EPYC).", "Our DFT code, HSE06 single point with band energies (16 atoms, 30 k-points, bands at 4 k-points): 1.8 min on 16 vCPUs (AMD EPYC).", "Our DFT code, r²SCAN single point with band energies (16 atoms, 64 k-points, bands at 4 k-points): 16 s on 4 vCPUs (AMD EPYC).", "Our DFT code, r²SCAN DFPT Γ-point phonons, permittivity and Born charges with their ground state (16 atoms, 48 k-points, further k-points of its own for the field's response): 88 s on 16 vCPUs (AMD EPYC).", "pydefect, finite-size charge corrections, 15 runs: 2 to 3 s each on 4 vCPUs, summing to 38 s.", "Its runs, timed or not, include those on the perfect crystal, and the semilocal search for the defect's structures."]}}